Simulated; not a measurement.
{"formula": "Zr2InSb3", "space_group": "P-4m2", "property": "relaxed structure and formation energy", "method": {"name": "r²SCAN", "program": "dft", "known_error": "On compounds other than oxides and halides in our tests, it missed measured formation enthalpies by 0.06 eV per atom and volumes by 1.6% on average. Its competing phases and elements may have used any of our builds. Put on one zero, their energies agreed within 0.13 meV per atom in nine of ten, but about one magnetic run in fifty ended in another state."}, "notes": ["A learned potential took the relaxation's first steps, and DFT finished it. No distortion of lower symmetry was looked for, except any that an order of spins or orbitals brings, so the crystal may be unstable against one.", "The values with spin–orbit coupling rest on a further run, with no atom moved. All the others leave it out.", "The hull is built from a list of measured and predicted phases of these elements, in the same method. Most of those were relaxed by a learned potential and then loosely by DFT, which in a few left the potential's cell as it was.", "In our tests the cohesive energies of 22 transition metals missed by 0.4 eV per atom on average, and a compound carries its elements' errors in proportion.", "The states at the Fermi level are averaged over about 0.1 eV.", "A label such as Sb1 counts that element's sites, in the structure's order.", "The formation energy is relative to ω-Zr (lower in r²SCAN than its usual form), tetragonal In and rhombohedral Sb.", "Our list of phases has no other structure of this formula, so none was compared."], "structure": {"cell": {"a": 4.042, "c": 8.817}, "sites": [["Zr", "2g", 0, 0.5, 0.2691], ["In", "1a", 0, 0, 0], ["Sb", "1b", 0.5, 0.5, 0], ["Sb", "2g", 0, 0.5, 0.6188]], "relaxed_in": "r²SCAN", "before_relaxation": {"source": "a calculated one from the Alexandria database", "space_group": "P-4m2", "cell": {"a": 4.058, "c": 8.824}, "sites": [["Zr", "2g", 0, 0.5, 0.2674], ["In", "1a", 0, 0, 0], ["Sb", "1b", 0.5, 0.5, 0], ["Sb", "2g", 0, 0.5, 0.6162]]}}, "values": {"formation_energy_eV_per_atom": -0.583, "energy_above_hull_meV_per_atom": 43, "cohesive_energy_eV_per_atom": 4.15, "band_gap_eV": 0.0, "states_at_fermi_level_per_eV_per_atom": 0.35, "unenhanced_sommerfeld_coefficient_mJ_per_K2_per_mol_of_atoms": 0.83, "density_g_per_cm3": 7.64, "volume_Å3_per_atom": 24.01, "magnetic_order": "none", "formation_energy_with_spin_orbit_eV_per_atom": -0.586, "band_gap_with_spin_orbit_eV": 0.0, "states_at_fermi_level_with_spin_orbit_per_eV_per_atom": 0.35, "dimensions_of_bonding": 3, "is_polar": false, "nearest_neighbours_Å": {"In–Sb": 2.86, "Zr–Sb": 3.02}, "neighbours": {"Zr": "7 Sb (4 at 3.02, 1 at 3.08 and 2 at 3.12 Å) and 2 In at 3.12 Å", "In": "4 Sb at 2.86 Å and 4 Zr at 3.12 Å", "Sb1": "4 In at 2.86 Å and 4 Zr at 3.12 Å", "Sb2": "5 Zr (4 at 3.02 and 1 at 3.08 Å)"}, "shortest_distances_of_other_pairs_Å": {"Sb–Sb": 3.54}, "lowest_mixture_of_other_formulas": [{"formula": "ZrSb", "space_group": "Cmcm", "share_of_atoms": 0.667, "formation_energy_eV_per_atom": -0.814, "structure_is_from": "the Materials Project"}, {"formula": "InSb", "space_group": "F-43m", "share_of_atoms": 0.333, "formation_energy_eV_per_atom": -0.249, "structure_is_from": "the Materials Project"}], "energy_above_that_mixture_meV_per_atom": 43}, "notes_on_the_results": {"notes": ["No lower state came from starting with parallel or opposed spins."]}, "run_times": {"relaxation_and_ground_state": ["The learned potential PET-MAD, first guess at the structure, which DFT may not use (6 atoms): 11 s on 4 vCPUs (AMD EPYC).", "r²SCAN single point, 11 runs: from 7 s (6 atoms, 216 k-points, light settings) to 24 s (12 atoms, 108 k-points, spin-polarised, light settings) on 4 vCPUs (AMD EPYC), summing to 2.6 min.", "r²SCAN single point (12 atoms, 108 k-points, spin-polarised, light settings): 12 s on 16 vCPUs (AMD EPYC).", "r²SCAN relaxation (6 atoms, 294 k-points, 6 steps): 18 s on 4 vCPUs (AMD EPYC).", "r²SCAN relaxation (6 atoms, 576 k-points, 5 steps): 7 s on 16 vCPUs (AMD EPYC).", "r²SCAN single point with band energies (6 atoms, 294 k-points, bands at 160 k-points): 17 s on 4 vCPUs (AMD EPYC).", "r²SCAN single point with density of states (6 atoms, 128 k-points, 1,024-point k-mesh for the density of states): 14 s on 4 vCPUs (AMD EPYC).", "r²SCAN+SOC single point with density of states (6 atoms, 128 k-points, 1,024-point k-mesh for the density of states): 20 s on 16 vCPUs (AMD EPYC).", "Together these used 25 vCPU-minutes."]}}